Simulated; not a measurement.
{"formula": "Ca(BH4)2", "space_group": "P4_2/m", "property": "effective masses", "method": {"name": "r²SCAN without spin–orbit coupling or phonons, as the bare bands' conductivity masses, averaged over each edge's carriers at 300 K", "program": "The DFT code and BoltzTraP2 26.3.1", "known_error": "In our tests against HSE06 with spin–orbit coupling, r²SCAN's mean masses were 8% off for the electrons of 12 semiconductors and 13% off for the holes of nine, which were mostly too light."}, "notes": ["A carrier's mass is the harmonic mean over directions.", "The distance to the next band is the least at one k-point, among the states within 0.1 eV of the edge.", "The remaining notes are on the crystal's structure and ground state.", "The gap in r²SCAN is typically 20 to 30% too narrow, by our tests."], "caution": "Some of these results are doubtful; see the notes after them.", "structure": {"cell": {"a": 6.685, "c": 4.373}, "sites": [["Ca", "2c", 0, 0.5, 0], ["B", "4j", 0.2792, 0.1845, 0], ["H", "4j", 0.0982, 0.1734, 0], ["H", "4j", 0.3336, 0.0111, 0], ["H", "8k", 0.2733, 0.6599, 0.2742]], "relaxed_in": "r²SCAN", "starting_structure": "a calculated one from the Materials Project"}, "values": {"electron_mass_mₑ": 1.1, "electron_masses_by_direction_mₑ": {"in the ab plane": 1.0, "along c": 1.2}, "electron_density_of_states_mass_mₑ": 2.5, "effective_density_of_conduction_states_at_300_K_per_cm3": 1e+20, "conduction_bottom_at": "R", "distance_to_the_next_conduction_band_eV": 0.04, "hole_mass_mₑ": 1.2, "hole_masses_by_direction_mₑ": {"in the ab plane": 1.1, "along c": 1.5}, "hole_density_of_states_mass_mₑ": 1.1, "effective_density_of_valence_states_at_300_K_per_cm3": 3.1e+19, "valence_top_at": "M", "distance_to_the_next_valence_band_eV": 0.43}, "ground_state": {"method": "r²SCAN", "program": "dft", "energy_above_hull_meV_per_atom": 9, "magnetic_order": "none"}, "notes_on_the_results": {"notes": ["HSE06 puts the conduction bottom at Γ, so the electrons' masses may differ from these.", "The remaining notes are on the crystal's structure and ground state.", "The crystal's relaxation began in space group P4_2 with 22 atoms in the primitive cell, and ended within 0.03 Å of the higher symmetry of space group P4_2/m.", "The crystal lies 9 meV per atom above another structure of this formula, one from the Materials Project in space group Fddd."]}, "run_times": {"this_property": ["r²SCAN single point with band energies, 2 runs (22 atoms, 48 k-points): 7 s (bands at 44 k-points) and 9 s (bands at 40 k-points) on 4 vCPUs (AMD EPYC).", "r²SCAN single point with band energies, 4 runs (22 atoms, 48 k-points): from 10 s (bands at 261 k-points) to 16 s (bands at 276 k-points) on 16 vCPUs, summing to 47 s.", "BoltzTraP2, band interpolation and Boltzmann transport (22 atoms, 6 bands, 585 irreducible k-points): 19 s on 4 vCPUs (Intel Xeon).", "Together these used 15 vCPU-minutes."]}}